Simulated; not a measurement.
{"formula": "Ca6Si2O", "space_group": "Fm-3m", "property": "dielectric response", "method": {"name": "r²SCAN perturbation theory, at 0 K", "program": "dft", "known_error": "In our tests against measurements, in r²SCAN, electronic permittivities of main-group and closed-shell compounds were typically 4% too high (65 crystals)."}, "notes": ["In our tests on crystals that have gaps under 1.5 eV and no Pb or Bi, the electronic permittivity was up to 40% off.", "The indices and the reflectance, at normal incidence, hold well below the gap and above the vibrations, and the polarisability is by Clausius and Mossotti's relation.", "Tensors have x along a and y in the plane of a and b, and a Born tensor is that of the atom at its site's listed position, with a row for each direction of the field.", "The listed frequencies are harmonic, at Γ and transverse, with each degenerate set given once, and a negative one is imaginary. Stability away from Γ wasn't calculated."], "caution": "Some of these results are doubtful; see the notes after them.", "structure": {"cell": {"a": 9.538}, "sites": [["Ca", "24e", 0.2462, 0, 0], ["Si", "8c", 0.25, 0.25, 0.25], ["O", "4a", 0, 0, 0]], "relaxed_in": "r²SCAN", "starting_structure": "a calculated one from the Alexandria database"}, "values": {"static_permittivity": null, "electronic_permittivity": 15.4, "ionic_permittivity": null, "refractive_index": 3.93, "principal_refractive_indices": [3.93, 3.93, 3.93], "birefringence": 0.0, "reflectance_below_the_gap": 0.353, "electronic_polarisability_Å3_per_formula_unit": 42.9, "static_permittivity_tensor": null, "electronic_permittivity_tensor": [[15.4, 0, 0], [0, 15.4, 0], [0, 0, 15.4]], "born_charges_e": [{"site": "Ca", "mean": 2.01, "tensor": [[1.01, 0, 0], [0, 2.51, 0], [0, 0, 2.51]]}, {"site": "Si", "mean": -4.12}, {"site": "O", "mean": -3.84}], "infrared_active_frequencies_cm-1": [140, 259, 365], "permittivity_that_each_adds": null, "other_optical_frequencies_cm-1": [-68, 117, 165, 183, 210, 334], "highest_polar_longitudinal_frequency_cm-1": 386}, "ground_state": {"method": "r²SCAN", "program": "dft", "energy_above_hull_meV_per_atom": 89, "magnetic_order": "none"}, "notes_on_the_results": {"notes": ["The least direct gap is only 0.52 eV in r²SCAN, whose gaps are usually too narrow, so the electronic permittivity and the figures that grow with it may be too large. In our tests r²SCAN's ε∞ was 7% above measurement in GaAs, but 29% in Cu₂O, whose band edge has d states.", "The static permittivity is too unsure to count as a result. A vibration at Γ is imaginary, at 68i cm⁻¹, so in r²SCAN the crystal would distort, unless zero-point motion or heat holds it. The ions' response holds only at a minimum. Moving the atoms along the vibration at 68i cm⁻¹ would lower the space group to I4/m, R-3 or C2/m, or further, depending on how its components are combined. As calculated, the static permittivity would be 38.9.", "The lowest optical vibration's kinetic energy is 100% Ca, and the highest one's 89% O and 10% Ca.", "The structure's symmetry forbids piezoelectricity.", "The remaining notes are on the crystal's structure and ground state.", "Another structure of this formula, one from Alexandria in space group P2_1/c, lies 22 meV per atom below the crystal.", "In r²SCAN, a gap as narrow as this crystal's is often half the real one, or less."]}, "run_times": {"this_property": ["r²SCAN DFPT Γ-point phonons, permittivity and Born charges with their ground state (9 atoms, 6×6×6 k-mesh, 14×14×14 k-mesh for the density and further k-points of its own for the field's response): 2.4 min on 16 vCPUs (Intel Xeon)."]}}